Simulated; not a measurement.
{"formula": "Na3TlO2", "space_group": "Pnma", "property": "effective masses", "method": {"name": "r²SCAN without spin–orbit coupling or phonons, as the bare bands' conductivity masses, averaged over each edge's carriers at 300 K", "program": "The DFT code and BoltzTraP2 26.3.1", "known_error": "In our tests against HSE06 with spin–orbit coupling, r²SCAN's mean masses were 8% off for the electrons of 12 semiconductors and 13% off for the holes of nine, which were mostly too light."}, "notes": ["A carrier's mass is the harmonic mean over directions.", "The distance to the next band is the least at one k-point, among the states within 0.1 eV of the edge.", "Spin–orbit coupling on its heavy atoms can change the masses markedly.", "Coordinates of k are in the reciprocal axes of the conventional cell.", "The remaining notes are on the crystal's structure and ground state.", "The gap in r²SCAN is typically 20 to 30% too narrow, by our tests."], "structure": {"cell": {"a": 11.419, "b": 6.68, "c": 5.347}, "sites": [["Na", "4c", 0.0769, 0.25, 0.2528], ["Na", "8d", 0.1662, -0.0019, 0.7522], ["Tl", "4c", 0.4093, 0.25, 0.7401], ["O", "4a", 0, 0, 0], ["O", "4c", 0.2427, 0.25, 0.4916]], "relaxed_in": "r²SCAN", "starting_structure": "a measured one from the Crystallography Open Database"}, "values": {"electron_mass_mₑ": 0.74, "electron_masses_by_direction_mₑ": {"along b": 0.62, "along c": 0.66, "along a": 1.1}, "electron_density_of_states_mass_mₑ": 1.2, "effective_density_of_conduction_states_at_300_K_per_cm3": 3.4e+19, "conduction_bottom_at": "near k = (0, 0.31, 0)", "distance_to_the_next_conduction_band_eV": 0.18, "hole_mass_mₑ": 2.9, "hole_masses_by_direction_mₑ": {"along c": 1.4, "along b": 3.3, "along a": 36}, "hole_density_of_states_mass_mₑ": 5.9, "effective_density_of_valence_states_at_300_K_per_cm3": 3.6e+20, "valence_top_at": "zone-boundary point k = (0.5, 0, 0.5)", "distance_to_the_next_valence_band_eV": 0.0}, "ground_state": {"method": "r²SCAN", "program": "dft", "energy_above_hull_meV_per_atom": 0, "magnetic_order": "none"}, "notes_on_the_results": {"notes": ["Two bands meet at the valence top, to within 5 meV."]}, "run_times": {"this_property": ["r²SCAN single point with band energies, 6 runs (24 atoms, 24 k-points): from 7 s (bands at 36 k-points) to 39 s (bands at 320 k-points) on 16 vCPUs (AMD EPYC), summing to 2.2 min.", "r²SCAN single point with band energies (24 atoms, 24 k-points, bands at 1 k-point): 11 s on 4 vCPUs (AMD EPYC).", "BoltzTraP2, band interpolation and Boltzmann transport (24 atoms, 6 bands, 561 irreducible k-points): 10 s on 4 vCPUs (Intel Xeon).", "Together these used 37 vCPU-minutes."]}}